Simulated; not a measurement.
{"formula": "Cs2RbUSe4", "space_group": "P2/m", "property": "relaxed structure and formation energy", "method": {"name": "r²SCAN+rVV10", "program": "dft", "known_error": "On compounds of Pa to Cm in our tests, with or without rVV10, it missed over 50 measured formation enthalpies by 0.07 to 0.08 eV per atom and 147 volumes by 2.2% on average. Its competing phases and elements may have used any of our builds. Put on one zero, their energies agreed within 0.13 meV per atom in nine of ten, but about one magnetic run in fifty ended in another state."}, "notes": ["A learned potential took the relaxation's first steps, and DFT finished it. No distortion of lower symmetry was looked for, except any that an order of spins or orbitals brings, so the crystal may be unstable against one.", "The values with spin–orbit coupling rest on a further run, with no atom moved and the spins started along c. All the others leave it out. With Pa to Cm we haven't tested the coupling's effect on the formation energy against measurement, and it can differ much between functionals and between programs.", "The hull is built from a list of measured and predicted phases of these elements, in the same method. Most of those were relaxed by a learned potential and then loosely by DFT, which in a few left the potential's cell as it was.", "In our tests the cohesive energies of Th to Cm missed by up to 1 eV per atom.", "A label such as Cs1 counts that element's sites, in the structure's order.", "The formation energy is relative to bcc Cs, bcc Rb, α-U and trigonal Se.", "Our list of phases has no other structure of this formula, so none was compared.", "A partly filled 5f shell has several states in r²SCAN, and a calculation can end in one that is up to 0.1 eV per atom above the lowest, with another gap and another ranking of the magnetic orders.", "The moments on uranium are the spins alone, without the orbital moment, which opposes the spin and is usually as large or larger. The real moments on uranium, and their order, may be quite different, or they may vanish.", "Uranium has no stable isotope, so this crystal is radioactive.", "Its gap is called direct or indirect in the zone of the magnetic cell, which is twice as large as the crystal's primitive cell and folds its bands. r²SCAN puts the filled 5f levels of uranium too high and the empty ones too low, so the real gap may be much wider than r²SCAN's.", "With spin–orbit coupling a gap in r²SCAN+rVV10 is usually too narrow, so it needn't be nearer the real one than the gap without.", "r²SCAN+rVV10 can choose the wrong magnetic order, or give one to a crystal that really has none."], "values": {"formation_energy_eV_per_atom": -1.455, "energy_above_hull_meV_per_atom": 31, "cohesive_energy_eV_per_atom": 3.86, "band_gap_eV": 0.84, "gap_is_direct": false, "least_direct_gap_eV": 0.96, "density_g_per_cm3": 5.12, "volume_Å3_per_atom": 36.71, "magnetic_order": "antiferromagnetic", "kind_of_order_is_decided_in_this_method": true, "net_moment_μB_per_formula_unit": 0.0, "formation_energy_with_spin_orbit_eV_per_atom": -1.467, "band_gap_with_spin_orbit_eV": 0.69, "dimensions_of_bonding": 3, "is_polar": false, "nearest_neighbours_Å": {"U–Se": 2.66, "Rb–Se": 3.32, "Cs–Se": 3.46}, "neighbours": {"Cs1": "6 Se (4 at 3.80 and 2 at 4.10 Å) [CsSe₆ octahedron, angles 71 to 109°]", "Cs2": "6 Se (4 at 3.46 and 2 at 3.50 Å)", "Rb": "6 Se (4 at 3.32 and 2 at 3.37 Å)", "U": "6 Se (2 at 2.66 and 4 at 2.88 Å) [USe₆ octahedron, angles 81 to 99°]", "Se1": "1 U at 2.66 Å, 2 Rb at 3.32 Å and 3 Cs (2 at 3.46 and 1 at 4.10 Å)", "Se2": "2 U at 2.88 Å (99° apart), 1 Rb at 3.37 Å and 3 Cs (1 at 3.50 and 2 at 3.80 Å)"}, "lowest_mixture_of_other_formulas": [{"formula": "Cs3USe4", "space_group": "P2/c", "share_of_atoms": 0.667, "formation_energy_eV_per_atom": -1.49, "structure_is_by_analogy": true}, {"formula": "Rb3USe4", "space_group": "P2/c", "share_of_atoms": 0.333, "formation_energy_eV_per_atom": -1.481, "structure_is_from": "Alexandria"}], "energy_above_that_mixture_meV_per_atom": 31}, "structure": {"cell": {"a": 8.19, "b": 4.391, "c": 8.564, "beta": 107.5}, "sites": [["Cs", "1a", 0, 0, 0], ["Cs", "1e", 0.5, 0.5, 0], ["Rb", "1f", 0, 0.5, 0.5], ["U", "1g", 0.5, 0, 0.5], ["Se", "2m", 0.2965, 0, 0.6905], ["Se", "2n", 0.3093, 0.5, 0.3153]], "relaxed_in": "r²SCAN+rVV10", "before_relaxation": {"source": "a calculated one from the Alexandria database", "space_group": "P2/m", "cell": {"a": 8.373, "b": 4.449, "c": 8.674, "beta": 108.41}, "sites": [["Cs", "1a", 0, 0, 0], ["Cs", "1e", 0.5, 0.5, 0], ["Rb", "1f", 0, 0.5, 0.5], ["U", "1g", 0.5, 0, 0.5], ["Se", "2m", 0.3006, 0, 0.6874], ["Se", "2n", 0.311, 0.5, 0.3158]]}}, "notes_on_the_results": {"notes": ["Through its 6 Se, U shares edges with 2 U. That count leaves out Cs and Rb."]}, "run_times": {"relaxation_and_ground_state": ["The learned potential PET-OMat, first guess at the structure, which DFT may not use (8 atoms): 8 s on 4 vCPUs (AMD EPYC).", "r²SCAN+rVV10 single point, 3 runs (8 atoms): from 7 s (72 k-points, light settings) to 18 s (32 k-points, spin-polarised) on 4 vCPUs, summing to 36 s.", "r²SCAN+rVV10 single point, 9 runs (spin-polarised): from 8 s (16 atoms, 36 k-points, light settings) to 38 s (16 atoms, 40 k-points, light settings) on 16 vCPUs, summing to 2.6 min.", "r²SCAN+rVV10 relaxation, 4 runs (spin-polarised): from 80 s (8 atoms, 140 k-points, 2 steps) to 2.2 min (16 atoms, 72 k-points, 2 steps) on 16 vCPUs (Intel Xeon), summing to 6.9 min.", "r²SCAN+rVV10 single point (8 atoms, 72 k-points, spin-polarised, light settings): 23 s on 4 vCPUs (AMD EPYC).", "r²SCAN+rVV10 single point (16 atoms, 40 k-points, spin-polarised, light settings): 48 s on 16 vCPUs (Intel Xeon).", "r²SCAN+rVV10 single point with band energies, 3 runs (16 atoms, spin-polarised): from 19 s (3×3×3 k-mesh, bands at 13 k-points) to 66 s (72 k-points, bands at 87 k-points) on 16 vCPUs, summing to 1.8 min.", "r²SCAN+rVV10+SOC single point with band energies, 2 runs (16 atoms, 3×3×3 k-mesh): 33 s (with a search for the band edges over many further k-points) and 2.0 min (bands at 13 k-points) on 16 vCPUs.", "Together these used 4.0 vCPU-hours."]}}